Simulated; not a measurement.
{"formula": "BaSr2AlO4F", "space_group": "I4/mcm", "property": "surface energy and band edges", "of": {"face": "(1 1 2)", "termination": "half a plane of Ba2Sr2O2, with 2 O at 1.06 Å beneath it as cut"}, "method": {"name": "r²SCAN on a slab, with HSE06 for the band edges that are marked so", "program": "dft", "known_error": "In our tests on ten faces, ionisation energies were on average 0.4 eV off in HSE06 and 0.8 in r²SCAN, and up to 1.1 and 1.7 too low (MgO), and seven faces' affinities 0.3 and 0.4 eV off on average, and up to 0.9 and 1.2; the surface energy is untested."}, "notes": ["The cut leaves half of one plane on each side, and a face that ends in a whole plane can have very different values.", "The cut breaks 16.5 Sr–O (2.50 to 2.69 Å), 11.0 Ba–O (2.91 Å), 2.8 Ba–F (2.80 Å) and 2.8 Sr–F (2.57 Å) bonds per nm², for the two new faces together.", "The slab is bare and stoichiometric. A learned potential (PET-OMat) chose its cut and starting positions, from which r²SCAN relaxed it, with its middle held. A reconstruction may have been missed.", "The remaining notes are on the crystal's structure and ground state.", "The gap in r²SCAN is typically 20 to 30% too narrow, by our tests."], "structure": {"cell": {"a": 6.901, "c": 11.206}, "sites": [["Ba", "4a", 0, 0, 0.25], ["Sr", "8h", 0.1688, 0.6688, 0], ["Al", "4b", 0, 0.5, 0.25], ["O", "16l", 0.1385, 0.6385, 0.3535], ["F", "4c", 0, 0, 0]], "relaxed_in": "r²SCAN", "starting_structure": "a calculated one from the Materials Cloud three-dimensional crystals database, as copied in the data set Massive Atomic Diversity", "slab": {"atoms": 90, "thickness_A": 18.4, "surface_cell": {"a": 7.43, "b": 9.76, "gamma": 90.0}}}, "values": {"surface_energy_J_per_m2": 1.04, "ionisation_energy_eV": 2.88, "electron_affinity_eV": -2.3, "ionisation_energy_hse06_eV": 3.55, "electron_affinity_hse06_eV": -2.57, "tensile_surface_stress_averaged_over_directions_N_per_m": 0.1, "outer_atoms_move_out_from_slab_middle_A": {"O": -0.17, "Sr": -0.18, "Ba": -0.26}}, "ground_state": {"method": "r²SCAN", "program": "dft", "energy_above_hull_meV_per_atom": 0, "magnetic_order": "none"}, "notes_on_the_results": {"notes": ["The slab's lowest empty level lies 2.8 eV below the crystal's conduction band. It isn't counted as a state of the face, since it is bound by under 0.7 eV, if at all, and so probably spreads into the vacuum.", "Another cut of this face gives 1.09 J/m²."]}, "run_times": {"this_property": ["The learned potential PET-OMat, first guess at the structure, which DFT may not use (18 atoms): 13 s on 4 vCPUs (Intel Xeon).", "The learned potential PET-OMat, screening and relaxations of candidate slabs, 3 runs (at most 128 atoms): from 1.7 min (1 face) to 6.0 min (13 faces) on 16 vCPUs, summing to 10 min.", "r²SCAN relaxation in a fixed cell (54 atoms, 6 k-points, cell with vacuum, 5 steps): 38 s on 4 vCPUs (Intel Xeon 6975P-C).", "r²SCAN relaxation in a fixed cell, 7 runs (6 k-points, cell with vacuum): from 32 s (54 atoms, 5 steps) to 95 s (90 atoms, 6 steps) on 16 vCPUs (Intel Xeon), summing to 7.2 min.", "r²SCAN single point, 5 runs: from 15 s (36 atoms, 30 k-points) to 72 s (54 atoms, 4 k-points, cell with vacuum) on 4 vCPUs, summing to 3.3 min.", "r²SCAN single point, 9 runs (cell with vacuum): from 13 s (54 atoms, 4 k-points) to 79 s (108 atoms, 6 k-points) on 16 vCPUs, summing to 6.5 min.", "r²SCAN single point (72 atoms, 6 k-points, cell with vacuum): 4 s on one H100 GPU.", "r²SCAN single point with band energies, 4 runs (cell with vacuum): from 77 s (90 atoms, 6 k-points, bands at 14 k-points) to 3.9 min (108 atoms, 6 k-points, bands at 17 k-points) on 16 vCPUs (Intel Xeon), summing to 9.8 min.", "r²SCAN single point with band energies (18 atoms, 3×3×3 k-mesh, bands at 1 k-point): 9 s on 4 vCPUs (Intel Xeon).", "HSE06 single point with band energies (18 atoms, 3×3×3 k-mesh, bands at 2 k-points): 22 s on 16 vCPUs (Intel Xeon).", "HSE06 single point, 4 runs (cell with vacuum): from 97 s to 2.8 min (both of those: 54 atoms, 4 k-points) on 16 vCPUs (Intel Xeon), summing to 8.7 min.", "Together these used 12 vCPU-hours and 4 s of an H100.", "These runs were for 4 cuts of its faces together."]}}